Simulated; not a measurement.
{"step": "MoCl* → Mo* + Cl*", "face": "Mo₃Si(110)", "about": "Part of a network of reactions for the thermal atomic layer deposition of Mo3Si on itself. The slab was cut from the crystal at rev-vdW-DF2's lattice (a = 4.891 Å), and is 6.7 Å thick, with its lowest 44% of atoms held and Si outermost. In rev-vdW-DF2 it had the lowest surface energy of 15 endings of 5 low-index faces that aren't polar, each in its smallest cell, at chemical potentials midway between those of the film's equilibria with its two neighbouring solids. In rev-vdW-DF2's tests of this slab with Cl, CO and an adatom, a finer k-mesh than the energies' moved an energy of adsorption by up to 0.008 eV (0.5%), a wider cell (where the site was the same) by 0.005 eV (0.3%), and more held layers by 0.05 eV (3.1%), where the percentages are of those energies' mean size.", "method": "Plane-wave PAW DFT in our DFT code. rev-vdW-DF2 made the structures and vibrations, from starts that learned potentials proposed, and r²SCAN+rVV10, optB88-vdW and RPBE are single points on those structures. optB88-vdW is close kin to rev-vdW-DF2, so their agreement shows little, and RPBE has no dispersion, so it binds large fragments too weakly. A star marks what is adsorbed. Each fragment is alone in its cell on a clean face, where a film that grows is crowded and rough. Energies are electronic, with no zero-point energy unless they say so. The slab is Mo48Si24, with its lowest 32 atoms held, in a cell of 1.35 nm² by 22.5 Å, with a dipole correction. Its k-mesh is 2×2 shifted for structures and 3×3 shifted for energies, which are extrapolated from a Gaussian smearing of 0.2 eV. Each energy had a search for lower electronic states. rev-vdW-DF2's also tested for a magnet, and the other methods have spin only where it found one. Wavenumbers are with the slab held still, so by the reduced mass the stretch of a bond to one of its atoms is too low, by up to about half where that atom is much the lighter. Reactants and products are each at their lowest found, and apart, from runs that aren't among those timed here. Atoms count as bonded within 1.22 times the sum of their covalent radii plus 0.1 Å, and hollows of different stacking aren't told apart.", "search": "The learned potential PET-MAD began 18 scans and 40 guesses with the bonds half made, and refined the lowest, which it also tried at 24 other places. Another learned potential climbed from 32 copies of the lowest tops. DFT tried 3 of the lowest paths, and a lower one may exist. Moves between sites and conformers are taken to be faster than the step. One calculator jumped between all these structures, which is the likely cause of any warning on its trajectory's energy.", "known_errors": ["Against 15 barriers of small molecules on Ru, Rh, Ir and NiAl, derived from measurements (three are those of functionals that match molecular beams, one of them RPBE), the mean absolute error was 0.41 eV (46% of the mean size) in rev-vdW-DF2, 0.50 (55%) in r²SCAN+rVV10, 0.35 (39%) in optB88-vdW and 0.16 (18%) in RPBE. On average rev-vdW-DF2 put the 7 from the gas 0.56 eV (77%) too low, the 5 splittings on the surface 0.29 eV (31%) too low and the 3 recombinations 0.28 eV (22%) too high. In rev-vdW-DF2, 29 differences between them of over 0.2 eV (0.87 on average) were 58% off, and 86% had the right sign. So rev-vdW-DF2 missed our pass mark (0.2 eV and 25%, with differences under 50% off and 85% right in sign). RPBE met it. Trends between faces are barely tested. No measured case had a halogen, a precursor or a large ligand, or was on Mo or a silicide.", "In all 26 whole reactions that were checked against tabulated enthalpies (of metal halides, carbonyls and RuO₄), all four methods put the way from the gaseous precursor to the film too far uphill, by a mean 1.6 to 1.9 eV a molecule (47% to 57% of the mean size). Their spread doesn't show this error, and how it's shared among the steps is unknown.", "A random 162 steps were searched again on PET-MAD alone, about three times as hard and from another seed. In rev-vdW-DF2 its top was over 0.1 eV lower (about 14% of a typical barrier) in 24, and that much higher in 11. Only 10 of the lower ones were converged saddles that lead to the products, and those were at most 0.5 eV lower.", "As a test of the program alone, VASP made r²SCAN+rVV10 single points on the same structures for 1099 steps of smaller fragments without spin. Its barriers differed from our DFT code's by a mean 0.004 eV (0.6% of their mean size), and by at most 0.03."], "outcome": "The top is a saddle that was converged on DFT's forces, with a negative curvature along its mode. DFT relaxations from its two sides gave the structures before and after it. Those could stop at 0.05 eV/Å, so either may be a shelf and no true minimum.", "top_above_the_reactants_eV": {"rev-vdW-DF2": 0.98, "r²SCAN+rVV10": 1.1, "optB88-vdW": 0.98, "RPBE": 1.15, "range": "0.17 eV, 16% of their mean size (0.12 eV without RPBE)"}, "reaction_energy_eV": {"rev-vdW-DF2": 0.91, "r²SCAN+rVV10": 1.0, "optB88-vdW": 0.93, "RPBE": 1.07, "range": "0.16 eV, 16% of their mean size (0.09 eV without RPBE)", "signs": "agree"}, "rates": {"about": "By transition-state theory, at kT/h over the highest in free energy of the top and the two sides, with no tunnelling, diffusion or count of equivalent paths. Where two fragments meet, a constant is per site, and is to be multiplied by both coverages. The adsorbate's atoms vibrate harmonically on a rigid slab, with imaginary modes and those under 50 cm⁻¹ raised to that, which understates the entropy of what is loosely bound.", "°C": [200, 300, 400], "forward": {"rev-vdW-DF2_zero_point_change_to_the_top_eV": -0.01, "rev-vdW-DF2_prefactor_over_the_top_at_300_°C_per_s": "1.5e+12", "log10_rate_constant_per_s": {"rev-vdW-DF2": [1.8, 3.6, 4.9], "r²SCAN+rVV10": [0.5, 2.6, 4.0], "optB88-vdW": [1.8, 3.6, 4.9], "RPBE": [0.0, 2.1, 3.6], "range": [1.8, 1.5, 1.3], "range_without_RPBE": [1.3, 1.0, 0.9]}}, "backward": {"rev-vdW-DF2_zero_point_change_to_the_top_eV": -0.01, "rev-vdW-DF2_prefactor_over_the_top_at_300_°C_per_s": "3.2e+12", "log10_rate_constant_per_s": {"rev-vdW-DF2": [11.9, 12.0, 12.1], "r²SCAN+rVV10": [11.4, 11.6, 11.8], "optB88-vdW": [12.0, 12.1, 12.2], "RPBE": [11.6, 11.8, 11.9], "range": [0.6, 0.5, 0.4], "range_without_RPBE": [0.6, 0.5, 0.4]}}}, "in_rev-vdW-DF2": {"apart": {"MoCl*": "Mo to 3 Mo and 3 Si", "Mo*": "Mo to 3 Mo and 3 Si", "Cl*": "Cl to 1 Mo and 1 Si"}, "along_the_path": {"before": {"eV_against_the_top_on_the_structures_mesh": -0.97, "parting_Mo1–Cl2_Å": 2.29, "bonded": "Mo to 3 Mo and 3 Si"}, "top": {"eV_against_the_top_on_the_structures_mesh": 0.0, "parting_Mo1–Cl2_Å": 4.04, "bonded": "Mo to 3 Mo and 3 Si; Cl to 1 Mo and 1 Si"}, "after": {"eV_against_the_top_on_the_structures_mesh": -0.06, "parting_Mo1–Cl2_Å": 4.4, "bonded": "Mo to 3 Mo and 3 Si; Cl to 1 Mo and 1 Si"}}, "at_the_top": {"bonds_to_the_slab_Å": {"Mo1–Mo(s)": [2.37, 2.74, 2.76], "Mo1–Si(s)": [2.54, 2.7, 2.74], "Cl2–Mo(s)": [2.53], "Cl2–Si(s)": [2.68]}, "bader_charge_e": -0.39, "bader_charges_e": {"Mo1": 0.21, "Cl2": -0.59}, "work_function_eV": {"clean": 4.7, "with_it": 4.81}, "d_band_centre_of_the_bonded_atoms_when_clean_eV": -0.34, "largest_move_of_a_slab_atom_Å": 0.16, "wavenumbers_cm-1": "64i 76 83 154 199 221", "structure_Å": "Mo1 0.00 0.00 0.80; Cl2 -3.87 -0.32 1.90; Mo(s) 0.65 -1.26 -1.57; Mo(s) -1.37 0.17 -1.57; Mo(s) 1.11 1.52 -0.65; Si(s) -1.29 2.27 0.12; Si(s) 2.61 -0.48 0.12; Si(s) -1.36 -2.02 0.07; Mo(s) -3.73 -1.08 -0.51; Si(s) -5.40 0.84 0.02"}}, "run_times": ["a search for a fragment's poses with the learned potential PET-MAD (74 atoms): 202 s on 16 vCPUs (AMD EPYC).", "a search for a step's saddles with the learned potential PET-MAD (74 atoms): 630 s on 16 vCPUs (AMD EPYC).", "rev-vdW-DF2 search for a saddle and its ends in our DFT code, with the learned potential PET-MAD choosing the steps, 2 runs (74 atoms): 585 to 681 s each on 16 vCPUs (AMD EPYC).", "rev-vdW-DF2 relaxation of a slab in our DFT code (72 atoms): 31 s on 16 vCPUs (AMD EPYC).", "rev-vdW-DF2 single point on a slab in our DFT code, with a search for lower electronic states, 3 runs (72 to 74 atoms): 19 to 383 s each on 16 vCPUs (AMD EPYC).", "r²SCAN+rVV10 single point on a slab in our DFT code, with a search for lower electronic states, 2 runs (72 to 74 atoms): 95 to 169 s each on 16 vCPUs (AMD EPYC).", "optB88-vdW single point on a slab in our DFT code, with a search for lower electronic states, 2 runs (72 to 74 atoms): 30 to 44 s each on 16 vCPUs (AMD EPYC).", "RPBE single point on a slab in our DFT code, with a search for lower electronic states, 2 runs (72 to 74 atoms): 39 to 41 s each on 16 vCPUs (AMD EPYC).", "searches for saddles and their ends with a learned potential, and not DFT (74 atoms): 22 s on one shared H100.", "rev-vdW-DF2 force constants of an adsorbate by finite differences in our DFT code (74 atoms): 228 s on 16 vCPUs (AMD EPYC)."]}